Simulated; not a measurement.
{"formula": "Hf3TaMn4", "space_group": "P4/mmm", "property": "magnetic moments under pressure", "method": {"name": "r²SCAN, from cells of slightly less and more volume with the shape and atoms relaxed, at 0 K", "program": "dft", "known_error": "In our tests of r²SCAN on three strongly magnetic metals, the net moment's fall with pressure was within 12% of the measured one in two of them, but three times too small in YFe₂, and in 29 crystals whose d ln m/d ln V was 1 or more, another meta-GGA found no magnetic order in half, and typically differed by a factor of two in the rest."}, "notes": ["The values leave out spin–orbit coupling.", "The remaining notes are on the crystal's structure and ground state.", "r²SCAN can give a metal moments that are too large, or that the real one lacks, and can choose the wrong order.", "r²SCAN's large moments on Mn made several metals' volumes over 5% too large in our tests."], "structure": {"cell": {"a": 3.108, "c": 13.512}, "sites": [["Hf", "1a", 0, 0, 0], ["Hf", "2g", 0, 0, 0.2733], ["Ta", "1b", 0, 0, 0.5], ["Mn", "2h", 0.5, 0.5, 0.1397], ["Mn", "2h", 0.5, 0.5, 0.3895]], "relaxed_in": "r²SCAN", "starting_structure": "a calculated one from the Alexandria database"}, "values": {"log_moment_slope_with_log_volume": 1.08, "hydrostatic_bulk_modulus_GPa": 127}, "ground_state": {"method": "r²SCAN", "program": "dft", "energy_above_hull_meV_per_atom": 122, "magnetic_order": "ferromagnetic"}, "notes_on_the_results": {"notes": ["With 2% less and more volume (steps of 0.02 in ln V), and the shape and atoms relaxed, in the same magnetic order, the pressure changes by +2.62 and −2.46 GPa, which is a bulk modulus of 127 GPa. Each 1% of volume changes a by 0.28% and c by 0.45%.", "The integral of the spin density's size, which is 1.10 μB per atom, changes by −2.19% when squeezed and by +2.13% when stretched, so d ln m/d ln V is 1.08. The net moment changes by −0.157 and +0.132 μB per formula unit."]}, "run_times": {"this_property": ["r²SCAN relaxation in a fixed cell, 5 runs (8 atoms, 676 k-points, spin-polarised): from 17 s (4 steps) to 44 s (3 steps) on 16 vCPUs, summing to 2.6 min."]}}